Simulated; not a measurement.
{"formula": "YZrNi4Ga2", "space_group": "P-6m2", "property": "orbital make-up of the electronic states", "method": {"name": "r²SCAN, with Löwdin's projections of the states", "program": "our DFT code", "known_error": "In our tests on 61 crystals, our DFT code and VASP agreed within 0.05 eV on a centre and 1 point on a share nine times in ten, but another choice of orbitals often changes a share by 10 to 60% of itself, and typically moves a centre by 0.1 eV, or by 0.3 for an early metal's d and 0.7 for a metal's p."}, "notes": ["Our DFT code projects the states on free atoms' orbitals, made orthogonal by Löwdin's method, and our own script averages over energy, so counts and shares are approximate.", "A shell's centre is the mean energy of the middle 80% of its filled states, over all its element's atoms, and its marks are the means around their 10% and 90% points. Its count includes its share of the bonds, so a formally empty shell has one too.", "Energies are from the Fermi level, and states are counted down to −12 eV, or −17 for Y 4d, Zr 4d, Ga 4s and Ga 4p. A shell may have gaps between its marks, so its centre is a mean and needn't be a level. Weight in a distant band can pull a mark far out, and the centre too.", "Densities of states are of both spins, and are converged to about 5%, except beside narrow peaks and in dips. Those at the Fermi level are averaged over about 0.1 eV, so beside a steep edge they take in its tail.", "The rest of the states lies in shells that aren't named, such as most elements' outer s, or in no orbital, as between the atoms. Most metals' empty p shells aren't projected on, so their neighbours' counts and shares take in part of that weight.", "The d shell of Y is wide enough to take in part of the neighbours' states, so its weight in the filled states and at the Fermi level can be too high."], "structure": {"cell": {"a": 4.086, "c": 8.438}, "sites": [["Y", "1a", 0, 0, 0], ["Zr", "1d", "1/3", "2/3", 0.5], ["Ni", "2g", 0, 0, 0.342], ["Ni", "2h", "1/3", "2/3", 0.1913], ["Ga", "2i", "2/3", "1/3", 0.2603]], "relaxed_in": "r²SCAN", "starting_structure": "a calculated one from the Open Quantum Materials Database"}, "values": {"filled_shells": {"Y 4d": {"electrons_per_atom": 2.1, "centre_eV": -2.33, "lower_mark_eV": -6.0, "upper_mark_eV": -0.4}, "Zr 4d": {"electrons_per_atom": 3.1, "centre_eV": -2.54, "lower_mark_eV": -5.5, "upper_mark_eV": -0.4}, "Ni 3d": {"electrons_per_atom": 8.9, "centre_eV": -1.99, "lower_mark_eV": -3.3, "upper_mark_eV": -1.0}, "Ga 4s": {"electrons_per_atom": 1.2, "centre_eV": -7.24, "lower_mark_eV": -8.7, "upper_mark_eV": -3.1}, "Ga 4p": {"electrons_per_atom": 2.6, "centre_eV": -3.09, "lower_mark_eV": -5.3, "upper_mark_eV": -0.5}}, "states_at_the_fermi_level_per_eV_per_atom": 0.68, "mean_states_per_eV_per_atom_in_ranges_from_the_fermi_level": {"−1.5 to 0 eV": 1.22, "−0.3 to 0 eV": 0.6, "0 to 0.3 eV": 0.65, "0 to 1.5 eV": 0.52}, "shares_at_the_fermi_level_percent": {"Ni 3d": 30, "Ga 4p": 26, "Zr 4d": 16, "Y 4d": 13, "Ga 4s": 1, "the rest": 15}, "states_at_the_fermi_level_per_eV_per_atom_of_its_element": {"Y 4d": 0.69, "Zr 4d": 0.86, "Ni 3d": 0.41, "Ga 4s": 0.026, "Ga 4p": 0.7}}, "ground_state": {"method": "r²SCAN", "program": "our DFT code", "energy_above_hull_meV_per_atom": 19, "magnetic_order": "none"}, "notes_on_the_results": {"notes": ["Within 1.5 eV of the Fermi level the density of states, per eV and atom and averaged over about 0.1 eV, is highest (2.89) at −1.40 eV. It stays above half of that from −2.73 to −1.07 eV, which reaches beyond those 1.5 eV. Within 1.5 eV of the Fermi level it is lowest (0.25) at the upper end of that range."]}, "run_times": {"this_property": ["Our DFT code, r²SCAN single point with density of states (8 atoms, 500 k-points, 2,888-point k-mesh for the density of states): 93 s on 4 vCPUs (AMD EPYC)."]}}